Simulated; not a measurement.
{"formula": "Ba2CuAu3Ge4", "space_group": "P-4m2", "property": "orbital make-up of the electronic states", "method": {"name": "r²SCAN, with Löwdin's projections of the states", "program": "our DFT code", "known_error": "In our tests on 61 crystals, our DFT code and VASP agreed within 0.05 eV on a centre and 1 point on a share nine times in ten, but another choice of orbitals often changes a share by 10 to 60% of itself, and typically moves a centre by 0.1 eV, or by 0.3 for an early metal's d and 0.7 for a metal's p."}, "notes": ["Our DFT code projects the states on free atoms' orbitals, made orthogonal by Löwdin's method, and our own script averages over energy, so counts and shares are approximate.", "A shell's centre is the mean energy of the middle 80% of its filled states, over all its element's atoms, and its marks are the means around their 10% and 90% points. Its count includes its share of the bonds, so a formally empty shell has one too.", "Energies are from the Fermi level, and states are counted down to −12 eV, or −17 for Ba 5p, Ge 4s and Ge 4p. A shell may have gaps between its marks, so its centre is a mean and needn't be a level. Weight in a distant band can pull a mark far out, and the centre too.", "Densities of states are of both spins, and are converged to about 5%, except beside narrow peaks and in dips. Those at the Fermi level are averaged over about 0.1 eV, so beside a steep edge they take in its tail.", "The rest of the states lies in shells that aren't named, such as most elements' outer s, or in no orbital, as between the atoms. Most metals' empty p shells aren't projected on, so their neighbours' counts and shares take in part of that weight.", "The empty d shell of Ba is projected on for the shares, and not for the counts.", "The d shell of Ba is wide enough to take in part of the neighbours' states, so its weight at the Fermi level can be too high.", "These states are calculated without spin–orbit coupling, which would split Au 5d and Ba 5p."], "values": {"filled_shells": {"Ba 5p": {"electrons_per_atom": 6.0, "centre_eV": -13.32, "lower_mark_eV": -13.5, "upper_mark_eV": -12.1}, "Cu 3d": {"electrons_per_atom": 9.7, "centre_eV": -2.8, "lower_mark_eV": -3.3, "upper_mark_eV": -2.0}, "Au 5d": {"electrons_per_atom": 9.6, "centre_eV": -5.04, "lower_mark_eV": -6.1, "upper_mark_eV": -3.5}, "Ge 4s": {"electrons_per_atom": 1.7, "centre_eV": -8.27, "lower_mark_eV": -10.3, "upper_mark_eV": -2.5}, "Ge 4p": {"electrons_per_atom": 3.2, "centre_eV": -2.86, "lower_mark_eV": -6.6, "upper_mark_eV": -0.4}}, "states_at_the_fermi_level_per_eV_per_atom": 0.4, "mean_states_per_eV_per_atom_in_ranges_from_the_fermi_level": {"−1.5 to 0 eV": 0.5, "−0.3 to 0 eV": 0.46, "0 to 0.3 eV": 0.4, "0 to 1.5 eV": 0.32}, "shares_at_the_fermi_level_percent": {"Ge 4p": 53, "Ba 5d": 20, "Au 5d": 9, "Ge 4s": 5, "Cu 3d": 4, "the rest": 9}, "states_at_the_fermi_level_per_eV_per_atom_of_its_element": {"Ba 5d": 0.39, "Cu 3d": 0.16, "Au 5d": 0.12, "Ge 4s": 0.054, "Ge 4p": 0.53}}, "structure": {"cell": {"a": 4.561, "c": 10.64}, "sites": [["Ba", "2g", 0, 0.5, 0.246], ["Cu", "1a", 0, 0, 0], ["Au", "1b", 0.5, 0.5, 0], ["Au", "2g", 0, 0.5, 0.628], ["Ge", "1c", 0.5, 0.5, 0.5], ["Ge", "1d", 0, 0, 0.5], ["Ge", "2g", 0, 0.5, 0.8799]], "relaxed_in": "r²SCAN", "starting_structure": "a calculated one from the Alexandria database"}, "ground_state": {"method": "r²SCAN", "program": "our DFT code", "energy_above_hull_meV_per_atom": 35, "magnetic_order": "none"}, "notes_on_the_results": {"notes": ["Within 1.5 eV of the Fermi level the density of states, per eV and atom and averaged over about 0.1 eV, is highest (0.56) at −0.50 eV. Within 1.5 eV of the Fermi level it is lowest (0.21) at the upper end of that range."]}, "run_times": {"this_property": ["Our DFT code, r²SCAN single point with density of states, 2 runs (10 atoms, 256 k-points, 1,575-point k-mesh for the density of states): 43 to 48 s each on 16 vCPUs (AMD EPYC).", "Of these, the runs added for the analysis of the shells (methods run: r²SCAN) used 11 vCPU-minutes.", "Of these, the runs added for the analysis of the Fermi level (methods run: r²SCAN) used 13 vCPU-minutes.", "A calculation may also rest on runs that weren't added for it."]}}